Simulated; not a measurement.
{"formula": "C2H7N7O", "space_group": "P2_1/c", "property": "electric field gradients and quadrupole couplings", "method": {"name": "r²SCAN+rVV10", "program": "dft", "known_error": "In our tests on 74 crystals, 83 quadrupole couplings of various elements lay typically 10% from the measured ones, and within 25% four times in five, though small ones can be far off."}, "notes": ["The gradients are for atoms at rest. Vzz is the tensor's principal value of largest size. A coupling is the size of eQVzz/h, for the isotope's tabulated quadrupole moment Q (Stone, IAEA, INDC(NDS)-0833, 2021). A site's number counts its element's sites in the structure's order.", "Our tests had no ²H, and no ¹⁴N in a molecule. Where water or a CH₃, NH₃ or NH₄ group turns, a measured coupling is an average, and can be far smaller.", "The remaining notes are on the crystal's structure and ground state.", "In a crystal of molecules, the gap in r²SCAN+rVV10 was typically 35 to 45% narrower than by G₀W₀ in our tests."], "caution": "Some of these results are doubtful; see the notes after them.", "structure": {"cell": {"a": 3.435, "b": 17.31, "c": 9.648, "beta": 99.29}, "sites": [["C", "4e", 0.1354, 0.1548, 0.0766], ["C", "4e", 0.3409, 0.0327, 0.6724], ["H", "4e", 0.0926, 0.0635, 0.4575], ["H", "4e", 0.0614, 0.5539, 0.3588], ["H", "4e", 0.0534, 0.6927, 0.6227], ["H", "4e", 0.1772, 0.5723, 0.5408], ["H", "4e", 0.2287, 0.2409, 0.4911], ["H", "4e", 0.4586, 0.2259, 0.2171], ["H", "4e", 0.4467, 0.1302, 0.2659], ["O", "4e", 0.2274, 0.5364, 0.1841], ["N", "4e", 0.0101, 0.584, 0.445], ["N", "4e", 0.1032, 0.2059, 0.9729], ["N", "4e", 0.2703, 0.0763, 0.5533], ["N", "4e", 0.3149, 0.1746, 0.2067], ["N", "4e", 0.4288, 0.1465, 0.5796], ["N", "4e", 0.4055, 0.6464, 0.7902], ["N", "4e", 0.4493, 0.578, 0.7288]], "relaxed_in": "r²SCAN+rVV10", "starting_structure": "a calculated one from the Materials Cloud three-dimensional crystals database, as copied in the data set Massive Atomic Diversity"}, "values": {"sites": {"C1": {"Vzz_1e21_V_per_m2": 3.0, "asymmetry": 0.17}, "C2": {"Vzz_1e21_V_per_m2": -1.61, "asymmetry": 0.87}, "H1": {"Vzz_1e21_V_per_m2": 2.21, "asymmetry": 0.25, "isotope": "2H", "quadrupole_coupling_size_MHz": 0.153, "highest_NQR_line_MHz": 0.124}, "H2": {"Vzz_1e21_V_per_m2": 3.12, "asymmetry": 0.19, "isotope": "2H", "quadrupole_coupling_size_MHz": 0.216, "highest_NQR_line_MHz": 0.172}, "H3": {"Vzz_1e21_V_per_m2": 3.25, "asymmetry": 0.2, "isotope": "2H", "quadrupole_coupling_size_MHz": 0.225, "highest_NQR_line_MHz": 0.18}, "H4": {"Vzz_1e21_V_per_m2": 2.81, "asymmetry": 0.21, "isotope": "2H", "quadrupole_coupling_size_MHz": 0.194, "highest_NQR_line_MHz": 0.156}, "H5": {"Vzz_1e21_V_per_m2": 3.06, "asymmetry": 0.22, "isotope": "2H", "quadrupole_coupling_size_MHz": 0.211, "highest_NQR_line_MHz": 0.17}, "H6": {"Vzz_1e21_V_per_m2": 3.51, "asymmetry": 0.18, "isotope": "2H", "quadrupole_coupling_size_MHz": 0.242, "highest_NQR_line_MHz": 0.193}, "H7": {"Vzz_1e21_V_per_m2": 3.23, "asymmetry": 0.19, "isotope": "2H", "quadrupole_coupling_size_MHz": 0.223, "highest_NQR_line_MHz": 0.178}, "O": {"Vzz_1e21_V_per_m2": 13.3, "asymmetry": 0.53, "isotope": "17O", "quadrupole_coupling_size_MHz": 8.26, "highest_NQR_line_MHz": 2.36}, "N1": {"Vzz_1e21_V_per_m2": -6.93, "asymmetry": 0.52, "Vzz_axis": "at 81° to the line to its nearest atom, an H", "isotope": "14N", "quadrupole_coupling_size_MHz": 3.42, "highest_NQR_line_MHz": 3.01}, "N2": {"Vzz_1e21_V_per_m2": -7.51, "asymmetry": 0.42, "Vzz_axis": "at 89° to the line to its nearest atom, an H", "isotope": "14N", "quadrupole_coupling_size_MHz": 3.71, "highest_NQR_line_MHz": 3.17}, "N3": {"Vzz_1e21_V_per_m2": -5.88, "asymmetry": 0.96, "Vzz_axis": "at 89° to the line to its nearest atom, an H", "isotope": "14N", "quadrupole_coupling_size_MHz": 2.91, "highest_NQR_line_MHz": 2.88}, "N4": {"Vzz_1e21_V_per_m2": -8.37, "asymmetry": 0.34, "Vzz_axis": "at 78° to the line to its nearest atom, an H", "isotope": "14N", "quadrupole_coupling_size_MHz": 4.14, "highest_NQR_line_MHz": 3.45}, "N5": {"Vzz_1e21_V_per_m2": 7.54, "asymmetry": 1.0, "isotope": "14N", "quadrupole_coupling_size_MHz": 3.73, "highest_NQR_line_MHz": 3.72}, "N6": {"Vzz_1e21_V_per_m2": -8.54, "asymmetry": 0.5, "Vzz_axis": "at 55° to its shortest bond (to N)", "isotope": "14N", "quadrupole_coupling_size_MHz": 4.22, "highest_NQR_line_MHz": 3.7}, "N7": {"Vzz_1e21_V_per_m2": 6.98, "asymmetry": 0.92, "Vzz_axis": "at 25° to its shortest bond (to N)", "isotope": "14N", "quadrupole_coupling_size_MHz": 3.45, "highest_NQR_line_MHz": 3.38}}}, "ground_state": {"method": "r²SCAN+rVV10", "program": "dft", "energy_above_hull_meV_per_atom": 112, "magnetic_order": "none"}, "notes_on_the_results": {"notes": ["By Löwdin's projections, N4's p orbital along the axis of Vzz holds 1.70 electrons, and the two across it 1.28 each on average; N5's p orbital along the axis of Vzz holds 0.94 electrons, and the two across it 1.35 each on average; N6's p orbital along the axis of Vzz holds 1.48 electrons, and the two across it 1.08 each on average. These counts move charge from anions to cations, so they compare only between sites with like neighbours, and to about 0.03 electron. In our tests such counts followed large changes of a gradient, but not always those of about 10%.", "Where the asymmetry is near 1, Vzz's sign and axis say little."]}, "run_times": {"this_property": ["r²SCAN+rVV10 single point with electric field gradients (68 atoms, 80 k-points): 18 s on 16 vCPUs (AMD EPYC).", "r²SCAN+rVV10 single point (68 atoms, 80 k-points): 37 s on 16 vCPUs (Intel Xeon).", "Together these used 15 vCPU-minutes."]}}